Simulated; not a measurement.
{"formula": "Rb6OBr3", "space_group": "R-3c", "property": "orbital make-up of the electronic states", "method": {"name": "r²SCAN+rVV10, with Löwdin's projections of the states", "program": "our DFT code", "known_error": "In our tests on 61 crystals, our DFT code and VASP agreed within 0.05 eV on a centre and 1 point on a share nine times in ten, but another choice of orbitals often changes a share by 10 to 60% of itself, and typically moves a centre by 0.1 eV, or by 0.3 for an early metal's d and 0.7 for a metal's p."}, "notes": ["Our DFT code projects the states on free atoms' orbitals, made orthogonal by Löwdin's method, and our own script averages over energy, so counts and shares are approximate.", "A shell's centre is the mean energy of the middle 80% of its filled states, over all its element's atoms, and its marks are the means around their 10% and 90% points. Its count includes its share of the bonds, so a formally empty shell has one too.", "What a shell has below the lowest energy that is counted, as in the 2s bands of N, O and F, is left out, so its count can be short.", "Energies are from the valence-band top, and states are counted down to −12 eV, or −17 for Rb 4p. A shell may have gaps between its marks, so its centre is a mean and needn't be a level. Weight in a distant band can pull a mark far out, and the centre too.", "The shares of the highest filled and the lowest empty state are means over any states that are degenerate with them. Those within 0.3 eV can differ, since a flatter band nearby can outweigh that state.", "These states are calculated without spin–orbit coupling, which would split Br 4p and Rb 4p.", "The remaining notes are on the crystal's structure and ground state.", "r²SCAN+rVV10 can choose the wrong magnetic order, or give one to a crystal that really has none."], "caution": "Some of these results are doubtful; see the notes after them.", "structure": {"cell": {"a": 13.031, "c": 15.804}, "sites": [["Rb", "36f", 0.0264, 0.18, 0.3992], ["O", "6b", 0, 0, 0], ["Br", "18e", 0.3764, 0, 0.25]], "relaxed_in": "r²SCAN+rVV10", "starting_structure": "a calculated one from the Alexandria database"}, "values": {"filled_shells": {"Rb 4p": {"electrons_per_atom": 5.9, "centre_eV": -12.8, "lower_mark_eV": -13.1, "upper_mark_eV": -12.5}, "O 2p": {"electrons_per_atom": 5.4, "centre_eV": -1.61, "lower_mark_eV": -1.6, "upper_mark_eV": -1.6}, "Br 4p": {"electrons_per_atom": 5.7, "centre_eV": -4.82, "lower_mark_eV": -5.0, "upper_mark_eV": -4.7}}, "shares_within_0.3_eV_of_the_valence_band_top_percent": {"Br 4p": 5, "O 2p": 2, "the rest": 93}, "shares_within_0.3_eV_of_the_conduction_band_bottom_percent": {"Br 4p": 4, "O 2p": 1, "the rest": 95}, "shares_of_the_highest_filled_state_percent": {"Br 4p": 6, "O 2p": 2, "the rest": 92}, "shares_of_the_lowest_empty_state_percent": {"Br 4p": 4, "O 2p": 1, "the rest": 94}}, "ground_state": {"method": "r²SCAN+rVV10", "program": "our DFT code", "energy_above_hull_meV_per_atom": 12, "magnetic_order": "antiferromagnetic"}, "notes_on_the_results": {"notes": ["The highest energy at which Rb 4p holds most of the states is −12.43 eV, and the next band begins 7.30 eV above that.", "The rest of the states lies in shells that aren't named, such as most elements' outer s, or in no orbital, as between the atoms. At the valence-band top and conduction-band bottom it is so large that the named shells are a poor description. Most metals' empty p shells aren't projected on, so their neighbours' counts and shares take in part of that weight.", "The remaining notes are on the crystal's structure and ground state.", "Each spin is spread over several atoms or lies between them. The spin density's absolute value adds up to 0.89 μB per formula unit, and the moments within atomic spheres, without their signs, to 0.06. The state that counts as parallel spins has a net moment of 0.98 μB per formula unit."]}, "run_times": {"this_property": ["Our DFT code, r²SCAN+rVV10 single point with density of states (20 atoms, 4×4×4 k-mesh, 6×6×6 k-mesh for the density of states, spin-polarised): 3.6 min on 16 vCPUs (Intel Xeon)."]}}